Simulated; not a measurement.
{"formula": "TlNiTcF6", "space_group": "Imma", "property": "band gap", "method": {"name": "HSE06, without phonons or spin–orbit coupling", "program": "dft", "known_error": "In our tests on 44 magnetic insulators of 3d metals, HSE06 missed the measured gap, mostly an edge of absorption, by 0.7 eV on average, and was usually too wide."}, "notes": ["Spin–orbit coupling, which is left out, may narrow this gap.", "In our tests on 202 insulators with thallium, it took 0.15 eV off the gap in the median, and up to 1.0.", "Excitations within a partly filled d shell can absorb light far below this gap.", "An atomic sphere holds only a third to three quarters of a 4d or 5d ion's spin.", "Coordinates of k are in the reciprocal axes of the conventional cell.", "The remaining notes are on the crystal's structure and ground state.", "r²SCAN+U can choose the wrong magnetic order, or give one to a crystal that really has none."], "caution": "The crystal's structure or ground state is in some doubt; see the notes after the results.", "structure": {"cell": {"a": 7.304, "b": 7.357, "c": 10.362}, "sites": [["Tl", "4e", 0, 0.25, 0.6733], ["Ni", "4a", 0, 0, 0], ["Tc", "4c", 0.25, 0.25, 0.25], ["F", "4e", 0, 0.25, 0.3367], ["F", "4e", 0, 0.25, 0.9339], ["F", "16j", 0.199, 0.0421, 0.1303]], "relaxed_in": "r²SCAN+U (U = 2.4 eV on Ni)", "starting_structure": "a calculated one from the Alexandria database"}, "values": {"band_gap_eV": 2.6, "gap_type": "indirect", "valence_top_at": "zone-boundary point k = (0.5, 0.5, 0)", "conduction_bottom_at": "zone-boundary point k = (0, 0, 1)", "least_direct_gap_eV": 2.67, "least_direct_gap_at": "zone-boundary point k = (0, 0, 1)", "band_gap_with_spin_orbit_eV": null, "sizes_of_the_largest_moments_within_atomic_spheres_μB": {"Ni": 1.75, "Tc": 1.24}}, "ground_state": {"method": "r²SCAN+U", "program": "dft", "energy_above_hull_meV_per_atom": 110, "band_gap_eV": 0.94, "band_gap_with_spin_orbit_eV": 0.87, "magnetic_order": "antiferromagnetic"}, "notes_on_the_results": {"notes": ["HSE06 with spin–orbit coupling isn't set up here for magnets. The change that the coupling makes in r²SCAN+U would leave a gap of 2.52 eV, but what it does to this partly filled shell there needn't hold in HSE06.", "The remaining notes are on the crystal's structure and ground state.", "In its magnetic order, a distortion shifts atoms by up to 0.02 Å, which is averaged out in the structure that is given."]}, "run_times": {"this_property": ["HSE06 single point with band energies (18 atoms, 3×3×3 k-mesh, bands at 5 k-points, spin-polarised): 61 s on 16 vCPUs (AMD EPYC)."]}}